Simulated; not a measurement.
{"formula": "Sn2P2S6", "space_group": "R-3", "property": "Mössbauer parameters", "of": {"nucleus": "119Sn"}, "method": {"name": "r²SCAN+rVV10", "program": "dft", "known_error": "In our tests its isomer shifts missed 27 measured ones by 0.12 mm/s on average, and its splittings were typically a quarter off, and too large for tin(II)."}, "notes": ["The parameters are for atoms at rest. Velocities are for the γ ray of 23.87 keV. The splitting has the sign of eQVzz, for the excited level's tabulated quadrupole moment Q of −132 mb (Stone, IAEA, INDC(NDS)-0833, 2021).", "The isomer shift is against CaSnO₃ or SnO₂, from the density at the nucleus by a straight line that is fitted to the measured shifts of 27 sites. How well it ranks similar crystals hasn't been tested.", "Spin–orbit coupling is left out, which can move the gradients at and beside Sn. In our tests it moved some heavy elements' by next to nothing, and Bi's in Bi₂Se₃ by over half.", "The remaining notes are on the crystal's structure and ground state.", "The gap in r²SCAN+rVV10 is typically 20 to 30% too narrow, by our tests."], "caution": "The crystal's structure or ground state is in some doubt; see the notes after the results.", "structure": {"cell": {"a": 6.586, "c": 19.21}, "sites": [["Sn", "6c", 0, 0, 0.1885], ["P", "6c", 0, 0, 0.4425], ["S", "18f", 0.0746, 0.3271, 0.5866]], "relaxed_in": "r²SCAN+rVV10", "starting_structure": "a calculated one from the Materials Project"}, "values": {"sites": {"Sn": {"isomer_shift_mm_per_s": 4.02, "quadrupole_splitting_mm_per_s": -0.02, "Vzz_1e21_V_per_m2": 0.23, "asymmetry": 0, "Vzz_axis": "along c"}}}, "ground_state": {"method": "r²SCAN+rVV10", "program": "dft", "energy_above_hull_meV_per_atom": 65, "magnetic_order": "none"}, "notes_on_the_results": {"notes": ["By Löwdin's projections, Sn's valence shell holds 1.94 s and 1.55 p electrons, of which the p orbital along the axis of Vzz holds 0.51 electrons, and the two across it 0.52 each on average. These counts move charge from anions to cations, so they compare only between sites with like neighbours, and to about 0.03 electron. In our tests an imbalance of under 0.2 electron followed the gradient poorly. In a few test crystals an s electron was worth about +3.6 mm/s of shift, and a p electron −0.4.", "The remaining notes are on the crystal's structure and ground state.", "The crystal lies 65 meV per atom above another structure of this formula, a measured one (COD 7222638) in space group Pc."]}, "run_times": {"this_property": ["r²SCAN+rVV10 single point with electric field gradients (10 atoms, 196 k-points): 18 s on 4 vCPUs (AMD EPYC).", "r²SCAN+rVV10 single point (10 atoms, 196 k-points): 22 s on 4 vCPUs (AMD EPYC).", "Together these used 2.7 vCPU-minutes."]}}